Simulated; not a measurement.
{"formula": "(C6H8N4)I2", "space_group": "C2/m", "property": "refractive index and optical absorption", "method": {"name": "r²SCAN+rVV10 by independent particles, moved to HSE06's gap, without excitons, local fields, phonons or spin–orbit coupling", "program": "dft", "known_error": "In our tests on three crystals of molecules or rare-gas atoms the refractive index was 6 to 9% too high, partly because their relaxed cells are denser than the measured ones."}, "notes": ["Local fields, which are strong in a molecule or a molecular ion, would lower the index most along its bonds, and can halve the birefringence. If p, d or f levels of I form a band edge, spin–orbit coupling mixes them, which can brighten a weak or forbidden transition, though not one that parity forbids, and can shrink the spread between polarisations.", "The onsets rest on HSE06's gap, which is too narrow in such crystals, and leave out excitons, which lower a real edge and so take back much of that error, or reverse it. In our two tests, that gap lay 0.3 and 0.4 eV above the measured edge of absorption.", "Coordinates of k are in the reciprocal axes of the conventional cell.", "The remaining notes are on the crystal's structure and ground state.", "In a crystal of molecules, the gap in r²SCAN+rVV10 was typically 35 to 45% narrower than by G₀W₀ in our tests.", "With spin–orbit coupling a gap in r²SCAN+rVV10 is usually too narrow, so it needn't be nearer the real one than the gap without."], "caution": "Some of these results are doubtful; see the notes after them.", "values": {"refractive_index_at_long_wavelengths": 1.88, "electronic_permittivity": 3.54, "refractive_index_at_589_nm": 1.94, "refractive_index_at_589_nm_by_polarisation": {"at 24° from a": 1.73, "at 42° from c": 2.03, "along b": 2.04}, "birefringence_at_long_wavelengths": 0.276, "birefringence_at_589_nm": 0.31, "abbe_number": 22, "onset_of_direct_absorption_at_1_per_μm_eV": 3.83, "onset_above_band_gap_eV": 0.01, "onset_of_direct_absorption_at_10_per_μm_eV": 4.15, "direct_absorption_at_589_nm_per_μm": 0, "efficiency_of_an_ideal_solar_cell_0.5_μm_thick_by_direct_absorption_percent": 0.2}, "structure": {"cell": {"a": 13.469, "b": 7.499, "c": 5.145, "beta": 107.75}, "sites": [["C", "4i", 0.0367, 0, 0.1359], ["C", "8j", 0.0796, 0.1484, 0.2951], ["H", "8j", 0.0679, 0.2896, 0.257], ["H", "8j", 0.1863, 0.1592, 0.6987], ["N", "8j", 0.1442, 0.0891, 0.5299], ["I", "4i", 0.3422, 0, 0.1441]], "relaxed_in": "r²SCAN+rVV10", "starting_structure": "a measured one from the Crystallography Open Database"}, "ground_state": {"method": "r²SCAN+rVV10", "program": "dft", "energy_above_hull_meV_per_atom": 240, "magnetic_order": "none"}, "notes_on_the_results": {"notes": ["Every transition is moved up by 0.76 eV, which makes the least direct gap 3.83 eV, as in HSE06. That is also its band gap, to within 0.02 eV.", "The transition across r²SCAN+rVV10's least direct gap, at a point near k = (0, 0.61, 0), is weak: its Kane energy 2|p|²/m is 0.55 eV, as a mean over polarisations. The first transition at that point whose mean Kane energy is 1 eV or more lies 2.64 eV higher.", "Some polarisation reaches 1 per μm at 3.83 eV, and at 4.08 eV all of them do, a spread of 0.25 eV. The first polarisation lies along b and the last at 5° from c, 90° apart.", "Up to 11 eV, the mean ε₂, smoothed by 0.1 eV, has peaks of 3.9 at 5.8 eV, 5.4 at 6.9 eV and 7.1 at 7.6 eV.", "Spin–orbit coupling, which is left out, narrows the least direct gap by 0.24 eV, and may move the onsets by as much."]}, "run_times": {"this_property": ["HSE06 single point with band energies (20 atoms, 30 k-points, bands at 6 k-points): 13 s on 16 vCPUs (AMD EPYC).", "r²SCAN+rVV10 single point with independent-particle optics (20 atoms, 60 k-points, 99 bands, k·p interpolation between the k-points): 70 s on 4 vCPUs (AMD EPYC).", "r²SCAN+rVV10 single point with independent-particle optics (20 atoms, 60 k-points, 1 k-point for the optics, 31 empty bands): 22 s on 4 vCPUs (AMD EPYC).", "Together these used 9.6 vCPU-minutes."]}}